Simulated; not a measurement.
{"formula": "Tl3MoF7", "space_group": "Cm", "property": "relaxed structure and formation energy", "method": {"name": "r²SCAN+U (U = 2.7 eV on Mo)", "program": "our DFT code", "known_error": "On oxides and halides with a U in our tests, it missed measured formation enthalpies by 0.03 eV per atom and volumes by 1% on average. Its competing phases and elements may have used any of our builds. Put on one zero, their energies agreed within 0.13 meV per atom in nine of ten, but about one magnetic run in fifty ended in another state."}, "notes": ["A learned potential took the relaxation's first steps, and DFT finished it. No distortion of lower symmetry was looked for, except any that an order of spins or orbitals brings, so the crystal may be unstable against one.", "The values with spin–orbit coupling rest on a further run, with no atom moved and the spins started along c. All the others leave it out. In our tests on six compounds, our DFT code and VASP differed by 0.01 eV per atom on average in the coupling's effect on the formation energy.", "The hull is built from a list of measured and predicted phases of these elements, in the same method. Most of those were relaxed by a learned potential and then loosely by DFT, which in a few left the potential's cell as it was.", "The energies of the metals with a U, and of O₂, F₂ and Cl₂, each have a shift that is fitted to measured formation enthalpies.", "In our tests on fluorides of Cr and Co, the method favoured the metal's higher valence by about 0.2 eV per metal atom, which bears on the energy above the hull.", "A label such as Tl1 counts that element's sites, in the structure's order.", "The formation energy is relative to hcp Tl, Mo's fitted energy and F₂'s fitted energy.", "Our list of phases has no other structure of this formula, so none was compared.", "The gap in r²SCAN+U may be too narrow, but a U on Mo or W can also open a gap in a crystal that is really a metal.", "r²SCAN+U can choose the wrong magnetic order, or give one to a crystal that really has none."], "caution": "Some of these results are doubtful; see the notes after them.", "values": {"formation_energy_eV_per_atom": -2.348, "energy_above_hull_meV_per_atom": 13, "band_gap_eV": 2.66, "gap_is_direct": false, "least_direct_gap_eV": 2.92, "density_g_per_cm3": 6.86, "volume_Å3_per_atom": 18.53, "magnetic_order": "ferromagnetic", "kind_of_order_is_decided_in_this_method": false, "net_moment_μB_per_formula_unit": 2.0, "formation_energy_with_spin_orbit_eV_per_atom": -2.294, "band_gap_with_spin_orbit_eV": 2.55, "dimensions_of_bonding": 3, "is_polar": true, "nearest_neighbours_Å": {"Mo–F": 2.0, "Tl–F": 2.6}, "neighbours": {"Tl1 and Tl2": "7 F at 2.60 to 3.15 Å [more F from 3.61 Å]", "Mo": "7 F at 2.00 to 2.05 Å [MoF₇ pentagonal bipyramid]", "F1, F3 and F4": "1 Mo at 2.04 to 2.05 Å and 3 Tl at 2.67 to 2.87 Å", "F2": "1 Mo at 2.02 Å and 3 Tl (1 at 2.60 and 2 at 3.15 Å)", "F5": "1 Mo at 2.00 Å and 3 Tl (2 at 2.81 and 1 at 3.11 Å)"}, "shortest_distances_of_other_pairs_Å": {"Tl–Tl": 3.72, "Tl–Mo": 3.88}, "lowest_mixture_of_other_formulas": [{"formula": "Tl2MoF6", "space_group": "P-1", "share_of_atoms": 0.818, "formation_energy_eV_per_atom": -2.464, "structure_is_from": "OQMD"}, {"formula": "TlF", "space_group": "Pbcm", "share_of_atoms": 0.182, "formation_energy_eV_per_atom": -1.893, "structure_is_from": "the Materials Project"}], "energy_above_that_mixture_meV_per_atom": 13}, "structure": {"cell": {"a": 8.943, "b": 8.338, "c": 6.918, "beta": 127.79}, "sites": [["Tl", "2a", 0, 0, 0], ["Tl", "4b", 0.0115, 0.2661, 0.5783], ["Mo", "2a", 0.5547, 0, 0.1303], ["F", "2a", 0.3827, 0, 0.2315], ["F", "2a", 0.7245, 0, 1.0301], ["F", "2a", 0.8006, 0, 0.4823], ["F", "4b", 0.1171, 0.2706, 0.2609], ["F", "4b", 0.3815, 0.1448, 0.8443]], "relaxed_in": "r²SCAN+U (U = 2.7 eV on Mo)", "before_relaxation": {"source": "a calculated one from the Alexandria database", "space_group": "Cm", "cell": {"a": 9.069, "b": 8.645, "c": 6.982, "beta": 127.33}, "sites": [["Tl", "2a", 0, 0, 0], ["Tl", "4b", 0.0045, 0.2647, 0.5661], ["Mo", "2a", 0.5484, 0, 0.1149], ["F", "2a", 0.3842, 0, 0.2304], ["F", "2a", 0.7081, 0, 0.996], ["F", "2a", 0.8013, 0, 0.4632], ["F", "4b", 0.1129, 0.274, 0.2465], ["F", "4b", 0.3705, 0.143, 0.8307]]}}, "notes_on_the_results": {"notes": ["The lowest orders that were compared lie within 1 meV per magnetic atom of each other, so in this method the crystal would order only below about 10 K, if at all, unless other pairs of spins couple more strongly.", "Through its 7 F, Tl1 shares edges with 6 Tl and 2 Mo, and corners with 2 Tl and 3 Mo. Through its 7 F, Tl2 shares edges with 6 Tl and 3 Mo, and corners with 2 Tl and 1 Mo. Through its 7 F, Mo shares edges with 8 Tl, and corners with 5 Tl.", "The magnetic order is undecided, since the lowest states are too close to rank with confidence.", "The gap depends on the order: in r²SCAN+U and on the same k-points, another state, with opposed spins and no net moment, has a gap that is 0.22 eV wider.", "Occupations of the d shells' natural orbitals, out of 1 for each spin, with U = 2.7 eV on Mo: Mo, majority 0.98 × 2, 0.28, 0.27, 0.26 and minority 0.26, 0.24, 0.22, 0.13 × 2.", "The electrons with a U may settle in several states, and this is the lowest that a search found in this cell.", "The band gap is indirect, from the zone-boundary point k = (0, 0, 0.5) to the zone-boundary point k = (1, 0, −0.5). Both edges of the gap belong to the majority spin. The least direct gap within one spin lies at the zone-boundary point k = (1, 0, −0.5). Here k is in the reciprocal axes of the conventional cell."]}, "run_times": {"relaxation_and_ground_state": ["The learned potential PET-MAD, first guess at the structure, which DFT may not use (11 atoms): 13 s on 4 vCPUs (Intel Xeon).", "Our DFT code, r²SCAN+U single point, 11 runs: from 11 s (11 atoms, 48 k-points, light settings) to 22 s (11 atoms, 4×4×4 k-mesh, spin-polarised, light settings) on 4 vCPUs (AMD EPYC), summing to 3.0 min.", "Our DFT code, r²SCAN+U single point, 2 runs (22 atoms, spin-polarised, light settings): 11 s (24 k-points) and 14 s (32 k-points) on 16 vCPUs (AMD EPYC).", "Our DFT code, r²SCAN+U search for the lowest filling of the orbitals, 2 runs (11 atoms, 16 k-points, spin-polarised, light settings): 11 to 22 s each on 4 vCPUs (AMD EPYC).", "Our DFT code, r²SCAN+U relaxation, 3 runs (spin-polarised): from 19 s (11 atoms, 60 k-points, 8 steps) to 30 s (22 atoms, 90 k-points, 2 steps) on 16 vCPUs (AMD EPYC), summing to 69 s.", "Our DFT code, r²SCAN+U single point with band energies, 2 runs (11 atoms, 180 k-points, spin-polarised): 19 s (bands at 36 k-points) and 26 s (bands at 108 k-points) on 16 vCPUs (AMD EPYC).", "Our DFT code, r²SCAN+U single point with band energies (11 atoms, 32 k-points, bands at 18 k-points, spin-polarised): 20 s on 4 vCPUs (AMD EPYC).", "Our DFT code, r²SCAN+U+SOC single point with band energies, 2 runs (11 atoms, 32 k-points): 18 s (bands at 18 k-points) and 20 s (with a search for the band edges over many further k-points) on 16 vCPUs (AMD EPYC).", "Together these used 64 vCPU-minutes."]}}